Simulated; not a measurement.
{"formula": "Ag3VCl7", "space_group": "Cm", "property": "relaxed structure and formation energy", "method": {"name": "r²SCAN+U+rVV10 (U = 1 eV on V)", "program": "dft", "known_error": "On oxides and halides with a U in our tests, it missed measured formation enthalpies by 0.03 eV per atom and volumes by 2% on average. Its competing phases and elements may have used any of our builds. Put on one zero, their energies agreed within 0.13 meV per atom in nine of ten, but about one magnetic run in fifty ended in another state."}, "notes": ["A learned potential took the relaxation's first steps, and DFT finished it. No distortion of lower symmetry was looked for, except any that an order of spins or orbitals brings, so the crystal may be unstable against one.", "The hull is built from a list of measured and predicted phases of these elements, in the same method. Most of those were relaxed by a learned potential and then loosely by DFT, which in a few left the potential's cell as it was.", "The energies of the metals with a U, and of O₂, F₂ and Cl₂, each have a shift that is fitted to measured formation enthalpies.", "A label such as Ag1 counts that element's sites, in the structure's order.", "The formation energy is relative to fcc Ag, V's fitted energy and Cl₂'s fitted energy.", "Our list of phases has no other structure of this formula, so none was compared.", "In our tests on five chlorides and bromides, the gap in r²SCAN with a U was up to 1.5 eV too narrow.", "r²SCAN+U+rVV10 can choose the wrong magnetic order, or give one to a crystal that really has none.", "A U can give moments to a compound with one d electron that really has none, as it does the metal SrVO₃, and VO₂, whose ions really pair."], "caution": "Some of these results are doubtful; see the notes after them.", "values": {"formation_energy_eV_per_atom": -0.845, "energy_above_hull_meV_per_atom": 79, "band_gap_eV": 0.42, "gap_is_direct": false, "least_direct_gap_eV": 0.43, "density_g_per_cm3": 3.85, "volume_Å3_per_atom": 24.42, "magnetic_order": "ferromagnetic", "kind_of_order_is_decided_in_this_method": true, "net_moment_μB_per_formula_unit": 1.0, "dimensions_of_bonding": 3, "is_polar": true, "nearest_neighbours_Å": {"V–Cl": 2.24, "Ag–Cl": 2.49}, "neighbours": {"Ag1": "6 Cl (4 at 2.49 to 2.68 and 2 at 3.34 Å) [2 more Cl at 3.73 Å]", "Ag2": "5 Cl at 2.51 to 2.77 Å and 1 Ag at 3.13 Å", "V": "6 Cl at 2.24 to 2.40 Å [VCl₆ octahedron, angles 85 to 98°]", "Cl1": "3 Ag (1 at 2.49 and 2 at 2.51 Å)", "Cl2 and Cl4": "1 V at 2.34 to 2.39 Å and 2 Ag at 2.60 to 2.67 Å", "Cl3": "1 V at 2.40 Å and 3 Ag (1 at 2.68 and 2 at 2.77 Å)", "Cl5": "1 V at 2.24 Å and 2 Ag at 2.64 and 3.34 Å"}, "shortest_distances_of_other_pairs_Å": {"Ag–V": 3.81}, "lowest_mixture_of_other_formulas": [{"formula": "Ag3Cl4", "space_group": "P-1", "share_of_atoms": 0.636, "formation_energy_eV_per_atom": -0.596, "structure_is_by_analogy": true}, {"formula": "VCl3", "space_group": "P-1", "share_of_atoms": 0.364, "formation_energy_eV_per_atom": -1.498, "structure_is_from": "the Materials Project"}], "energy_above_that_mixture_meV_per_atom": 79}, "structure": {"cell": {"a": 11.91, "b": 7.163, "c": 7.502, "beta": 122.92}, "sites": [["Ag", "2a", 0, 0, 0], ["Ag", "4b", 0.0323, 0.2813, 0.4522], ["V", "2a", 0.638, 0, -0.0157], ["Cl", "2a", 0.1352, 0, 0.3959], ["Cl", "2a", 0.5232, 0, 0.1566], ["Cl", "2a", 0.7323, 0, 0.7709], ["Cl", "4b", -0.0209, 0.2738, 0.746], ["Cl", "4b", 0.2728, 0.2638, 0.1796]], "relaxed_in": "r²SCAN+U+rVV10 (U = 1 eV on V)", "before_relaxation": {"source": "a calculated one from the Alexandria database", "space_group": "Cm", "cell": {"a": 12.064, "b": 7.875, "c": 7.15, "beta": 117.94}, "sites": [["Ag", "2a", 0, 0, 0], ["Ag", "4b", 0.0507, 0.2556, 0.5004], ["V", "2a", 0.6696, 0, 0.0622], ["Cl", "2a", 0.1363, 0, 0.4011], ["Cl", "2a", 0.5473, 0, 0.2427], ["Cl", "2a", 0.7535, 0, 0.8246], ["Cl", "4b", 0.0168, 0.2905, 0.8265], ["Cl", "4b", 0.2927, 0.2884, 0.2542]]}}, "notes_on_the_results": {"notes": ["The crystal's relaxation moved far from the starting structure.", "Through its 6 Cl, Ag1 shares edges with 2 V, and corners with 8 Ag (Ag–Cl–Ag 98 to 136°) and 1 V. Through its 5 Cl, Ag2 shares edges with 1 Ag and 1 V, and corners with 5 Ag (Ag–Cl–Ag 98 to 136°) and 2 V. Through its 6 Cl, V shares edges with 4 Ag, and corners with 5 Ag.", "Occupations of the d shells' natural orbitals, out of 1 for each spin, with U = 1 eV on V: V, majority 0.99, 0.45, 0.40, 0.28, 0.27 and minority 0.32, 0.30, 0.15 × 2, 0.10.", "The electrons with a U may settle in several states, and this is the lowest that a search found in this cell.", "The band gap is indirect, from the zone-boundary point k = (0.5, 0.5, −0.5) to the zone-boundary point k = (1, 0, −0.5). Both edges of the gap belong to the majority spin. The least direct gap within one spin lies at the zone-boundary point k = (1, 0, 0). Here k is in the reciprocal axes of the conventional cell."]}, "run_times": {"relaxation_and_ground_state": ["The learned potential PET-OMat, first guess at the structure, which DFT may not use (11 atoms): 6 s on 4 vCPUs (AMD EPYC).", "r²SCAN+U+rVV10 single point, 13 runs (11 atoms): from 17 s (48 k-points, light settings) to 53 s (36 k-points, spin-polarised) on 4 vCPUs (Intel Xeon), summing to 7.1 min.", "r²SCAN+U+rVV10 single point, 17 runs (spin-polarised): from 5 s (11 atoms, 4×4×4 k-mesh, light settings) to 4.8 min (44 atoms, 64 k-points) on 16 vCPUs, summing to 12 min.", "r²SCAN+U+rVV10 search for the lowest filling of the orbitals, 2 runs (11 atoms, spin-polarised, light settings): 52 s (12 k-points) and 3.1 min (2×2×2 k-mesh) on 4 vCPUs (Intel Xeon).", "r²SCAN+U+rVV10 relaxation, 2 runs (11 atoms, spin-polarised): 8 s (72 k-points, 2 steps) and 51 s (60 k-points, 11 steps) on 16 vCPUs.", "r²SCAN+U+rVV10 single point with band energies, 3 runs (11 atoms, 256 k-points, spin-polarised): from 59 s (bands at 30 k-points) to 96 s (bands at 139 k-points) on 16 vCPUs (Intel Xeon), summing to 3.6 min.", "Together these used 5.3 vCPU-hours."]}}